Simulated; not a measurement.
{"formula": "Sr3ZnPtO6", "space_group": "R-3c", "property": "point defect", "of": {"defect": "O vacancy"}, "method": {"name": "DD-RSH-CAM supercell at one k-point, with the atoms held where r²SCAN left them after a search in PBEsol, and corrected for its size", "program": "VASP 6.6.1, with our DFT code for the band gap and the permittivities, and pydefect 0.10.1 for the correction", "known_error": "Seven anion vacancies' levels were 0.2 eV from measured ones on average."}, "notes": ["Charges from +2 to 0 were calculated, in a supercell of 66 atoms whose images lie 9.6 Å apart. There, at one mean-value k-point, away from Γ, VASP relaxed six defect structures with PBEsol, and then, with r²SCAN, the best at each charge that the defect held. A relaxation stops, often at its first step in the second functional, once it is predicted to gain under 4 meV more in the first or 8 meV in the second, and that gain is counted. One that runs out of steps may have up to 50 meV left. The size correction (after Kumagai and Oba) uses a static permittivity of 12.9 to 13.5 by axis.", "The remaining notes are on the crystal's structure and ground state.", "In our tests on compounds of Rh, Ir, Pd, Pt or Au with oxygen or a halogen, the gap in r²SCAN was typically 30 to 50% narrower than HSE06's, which may itself be too wide."], "caution": "Some of these results are doubtful; see the notes after them.", "values": {"host_band_gap_eV": 5.67, "stable_charges": [2, 1, 0], "further_charges_may_be_stable": true, "transition_levels": [{"charges": "+2/+1", "above_valence_band_eV": 1.16, "below_conduction_band_eV": 4.51}, {"charges": "+1/0", "above_valence_band_eV": 2.31, "below_conduction_band_eV": 3.36}]}, "structure": {"cell": {"a": 9.602, "c": 11.245}, "sites": [["Sr", "18e", 0.3644, 0, 0.25], ["Zn", "6a", 0, 0, 0.25], ["Pt", "6b", 0, 0, 0], ["O", "36f", 0.0202, 0.1727, 0.3861]], "relaxed_in": "r²SCAN", "starting_structure": "a measured one from the Crystallography Open Database"}, "ground_state": {"method": "r²SCAN", "program": "our DFT code", "energy_above_hull_meV_per_atom": 0, "magnetic_order": "none"}, "notes_on_the_results": {"notes": ["VASP then ran DD-RSH-CAM on three of the defect's structures and on the perfect cell, with the atoms held. Those are the states that were stable in r²SCAN or might become so, and the hybrid hasn't tested any other charge. The valence-band top is the perfect cell's highest level, moved by r²SCAN's step from its k-point to the true top, and the gap of 5.7 eV is DD-RSH-CAM's by our DFT code. These values leave out spin–orbit coupling, which narrows the ground state's gap by 0.07 eV. DD-RSH-CAM's share of exact exchange falls from 100% at short range to 23% at long range, which is the inverse of the crystal's electronic permittivity, and is half way between at 0.3 Å. Where a band edge is made of d levels whose shell isn't full, DD-RSH-CAM's gap can be far too wide: by 1 to 3 eV in the monoxides from MnO to NiO (Liu et al., 2020, J. Phys.: Condens. Matter 32, 015502). In our tests it is 0.7 eV too wide in TiO₂, whose shell is empty, and in LiCoO₂, whose cobalt has no moment, it is 6.5 eV where HSE06 gives 4.2.", "As the Fermi level rises through the gap, the defect's charge goes from +2 to +1, then 0. (+2/+1) lies 1.16 eV above the valence-band top and 4.51 eV below the conduction-band bottom. (+1/0) lies 2.31 eV above the valence-band top and 3.36 eV below the conduction-band bottom. No negative state was found to be stable in the gap.", "Counting from the valence-band top, the study from r²SCAN's energies, in HSE06's gap of 4.4 eV, has (+2/+1) at 0.38 eV; (+1/0) at 1.34 eV. That puts (+2/+1) 4.01 eV and (+1/0) 3.05 eV below HSE06's conduction-band bottom.", "At a charge of +2, its nearest Pt (at first 2.03 Å away) moves by under 0.05 Å on average, and its nearest Zn (at first 2.19 Å away) moves about 0.25 Å outwards. At a charge of +1, with one unpaired electron and 89% of the atoms' spin on one O and one Pt, its nearest Pt (at first 2.03 Å away) moves about 0.15 Å inwards, and its nearest Zn (at first 2.19 Å away) moves about 0.2 Å outwards. At a charge of 0, its nearest Pt (at first 2.03 Å away) moves about 0.3 Å inwards, and its nearest Zn (at first 2.19 Å away) moves about 0.15 Å outwards.", "At a charge of +2, DD-RSH-CAM leaves a force of 0.8 eV/Å, net of any in the perfect cell, on an atom, so that state might gain up to some tenths of an eV by relaxing.", "No run was made at a negative charge, since the search stops where PBEsol shows no level of the defect's own for more electrons, so such a state isn't ruled out.", "In the study in r²SCAN, the last hole at a charge of +2 is bound hardly more deeply, if at all, than one that traps itself in the perfect crystal, which gains 0.35 eV with its self-interaction avoided. So it may belong or pass to the host, and that charge may not be stable."]}, "run_times": {"this_property": ["Our DFT code, r²SCAN DFPT permittivity and Born charges with their ground state (22 atoms, 32 k-points, further k-points of its own for the field's response): 13 s on 16 vCPUs (AMD EPYC).", "Our DFT code, RPA@r²SCAN dielectric matrix at one q-point with its ground state (22 atoms, 4 k-points, 1,248 empty bands, 150 eV screening cutoff): 49 s on 16 vCPUs (Intel Xeon).", "Our DFT code, DD-RSH-CAM single point (22 atoms, 3×3×3 k-mesh): 56 s on 16 vCPUs (Intel Xeon).", "Our DFT code, DD-RSH-CAM's screened stand-in single point with band energies (22 atoms, 3×3×3 k-mesh, bands at 2 k-points): 65 s on 16 vCPUs (Intel Xeon).", "Our DFT code, r²SCAN single point (22 atoms, 32 k-points): 11 s on 4 vCPUs (Intel Xeon).", "Our DFT code, HSE06 single point with band energies (22 atoms, 3×3×3 k-mesh, bands at 2 k-points): 35 s on 16 vCPUs (AMD EPYC).", "Our DFT code, r²SCAN single point with band energies (22 atoms, 80 k-points, bands at 4 k-points): 19 s on 4 vCPUs (Intel Xeon).", "Our DFT code, r²SCAN DFPT Γ-point phonons, permittivity and Born charges with their ground state (22 atoms, 32 k-points, further k-points of its own for the field's response): 57 s on 16 vCPUs (Intel Xeon).", "pydefect, finite-size charge corrections, 8 runs: 2 to 3 s each on 4 vCPUs, summing to 17 s.", "Its runs, timed or not, include those on the perfect crystal, and the semilocal search for the defect's structures."]}}